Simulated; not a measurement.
{"formula": "Nd2CuO4", "space_group": "I4/mmm", "property": "refractive index and optical absorption", "method": {"name": "r²SCAN by independent particles, moved to HSE06's gap, without excitons, local fields, phonons or spin–orbit coupling", "program": "our DFT code", "known_error": "We have no test on magnets or with 4f electrons held in the core, and in our tests on 54 other crystals with direct gaps over 1.2 eV, it missed the refractive index measured below the gap by 3% on average."}, "notes": ["The onsets share the error of HSE06's gap. In our tests on nine magnetic oxides of copper, HSE06's gap was always wider than the measured one, by 1.4 eV on average.", "The remaining notes are on the crystal's structure and ground state.", "Nd is calculated as trivalent, with its 4f electrons held in the core, so their moment and levels are left out. Its PAW file is pslibrary's, regenerated with an added f projector that was set by agreement with VASP.", "r²SCAN can choose the wrong magnetic order, or give one to a crystal that really has none."], "caution": "Some of these results are doubtful; see the notes after them.", "values": {"refractive_index_at_long_wavelengths": 2.25, "electronic_permittivity": 5.08, "refractive_index_at_589_nm": 2.43, "refractive_index_at_589_nm_by_polarisation": {"across c": 2.63, "along c": 1.99}, "birefringence_at_long_wavelengths": 0.431, "birefringence_at_589_nm": 0.638, "abbe_number": null, "onset_of_direct_absorption_at_1_per_μm_eV": 3.13, "onset_above_band_gap_eV": 0.78, "onset_of_direct_absorption_at_10_per_μm_eV": 3.16, "direct_absorption_at_589_nm_per_μm": 0, "efficiency_of_an_ideal_solar_cell_0.5_μm_thick_by_direct_absorption_percent": 2.5}, "structure": {"cell": {"a": 3.949, "c": 12.267}, "sites": [["Nd", "4e", 0, 0, 0.351], ["Cu", "2a", 0, 0, 0], ["O", "4c", 0, 0.5, 0], ["O", "4d", 0, 0.5, 0.25]], "relaxed_in": "r²SCAN", "starting_structure": "a measured one from the Crystallography Open Database"}, "ground_state": {"method": "r²SCAN", "program": "our DFT code", "energy_above_hull_meV_per_atom": 0, "magnetic_order_without_4f_moments": "antiferromagnetic"}, "notes_on_the_results": {"notes": ["Every transition is moved up by 1.97 eV, which makes the least direct gap 2.79 eV, as in HSE06. The band gap in HSE06 is 2.34 eV, and without phonons nothing is absorbed between the two.", "The transition across r²SCAN's least direct gap is forbidden or nearly so: its Kane energy 2|p|²/m is under 0.01 eV. The first transition at that point whose mean Kane energy is 1 eV or more lies 2.98 eV higher.", "Direct absorption that is under 1 per μm, but can still matter in a thick piece, begins at the least direct gap of 2.79 eV.", "Some polarisation reaches 1 per μm at 3.12 eV, and at 3.56 eV all of them do, a spread of 0.44 eV. By axis, it is first reached at 3.12 eV across c and 3.56 eV along c.", "Up to 10 eV, the mean ε₂, smoothed, has peaks of 12 at 3.3 eV and 5.2 at 8.5 eV.", "The mean index rises by 0.2157 from 656 to 486 nm, for an Abbe number of 6.6, which doesn't count, since with phonons the crystal would absorb some of that light across its indirect gap.", "Sunlight (AM1.5G) offers 8.3 mA/cm² above the band gap of 2.34 eV, of which a film 500 nm thick on a mirror, with no reflection at its front, absorbs 1.4 by direct transitions. With only the radiative loss of a perfect absorber with that gap, a film's efficiency would be 2.5%. With so indirect a gap a real film also absorbs with a phonon's help, as silicon does, and could be far more efficient. That is as uncertain as the absorption near the edge.", "The shift exceeds the gap that it corrects, so the strength of the absorption near the edge is uncertain. Where that absorption is strong, the index is uncertain too, even at long wavelengths. In a magnet one shift for all transitions is crude, and those within an ion's own shell, which colour many such crystals, are missing. The 4f electrons of Nd are held in the core, so every transition from or to them is missing, and the real crystal can absorb light below these onsets.", "The remaining notes are on the crystal's structure and ground state.", "Learned potentials relaxed some other structures of this formula and put them higher, and DFT didn't calculate them, so one may still be lower.", "Without a U, the gap in r²SCAN of a compound with moments on an open d shell can be several times too narrow."]}, "run_times": {"this_property": ["Our DFT code, HSE06 single point with band energies (14 atoms, 36 k-points, bands at 8 k-points, spin-polarised): 3.6 min on 16 vCPUs (AMD EPYC).", "Our DFT code, r²SCAN single point with independent-particle optics, 2 runs (14 atoms, 200 k-points, spin-polarised): 17 s (1 k-point for the optics, 39 empty bands) and 4.6 min (62 empty bands) on 16 vCPUs (AMD EPYC).", "Together these used 2.3 vCPU-hours."]}}